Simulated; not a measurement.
{"material": "amorphous Sn₀.₈Zr₀.₂O₂ on monolayer MoSe₂", "family": "amorphous insulators on monolayer channels", "design": {"channel": "MoSe2", "host": "Sn", "guest": "Zr", "share": 0.2, "nitrogen": 0}, "what": "one periodic stack of amorphous Sn₀.₈Zr₀.₂O₂ and monolayer MoSe₂, with two interfaces", "formula": "Mo12Sn36Zr9H8O94Se24", "method": "A stack is periodic, with one perfect trigonal prismatic sheet of 12 formula units between the two faces of a film of the insulator. The film was melted and quenched alone by the learned potential PET-MAD, with every mass set to 25 u, and four hydrogens on each face, which extra anions balance (two H₂O in an oxide). Restraints kept it within 21 Å, the anions apart, and each hydrogen on an anion near its face. That potential, with D3's dispersion, laid the sheet on the film and set the stack's height. Then r²SCAN+rVV10 relaxed its atoms for up to about eight steps at Γ, and r²SCAN at one other k-point lined up the sheet and the film's middle by the potentials at their atoms. The insulator's edges are medians over 6 cells of the glass alone, which PET-MAD quenched and r²SCAN relaxed. They are from PBE0 with 1/ε∞ of exact exchange, in one snapshot of PET-MAD's zero-point and 300 K vibrations. The sheet is cut from the 2H crystal, as r²SCAN+rVV10 relaxes that. Its edges are the free sheet's in HSE06, each moved as spin–orbit coupling moves r²SCAN's. The code is our DFT code, but for the crystal, the spin–orbit shifts and the glass's ε∞, which are VASP's.", "check_against_measurements": {"summary": "This method failed its check, against 20 barriers for holes by photoemission on MoS₂ and WS₂ of one or more layers. A change of insulator was 1.31 eV off (root mean square), where 0.5 was allowed and predicting no change gives 1.28. The values were 1.0 eV off, and the worst, one each of TiO₂ and ZnO, 2.5 eV. Three changes of channel on silica were 0.95 eV off, against 0.57. Six conduction edges by internal photoemission were from 0.4 eV too low to 1.4 eV too high. These figures are from before hydrogen was tethered to the anions in the melt. The channel's gap, which the barrier for electrons subtracts, is unchecked, as are the density, the permittivity and the bonds.", "properties": {}}, "caveats": ["The barriers rest on the dipoles of the film's faces, which the potential and the assumed amount of hydrogen set, and the standard errors leave that out. The potential feels no long-range field, and nothing keeps a film unpolarised. So a stack's barriers are for the film's middle, between faces whose own can differ by 2 eV. An insulator that is grown on a sheet may meet it quite differently, and its screening of the sheet's gap isn't included.", "A stack has a gap if r²SCAN gives it over 0.3 eV at its one k-point. The others are averaged in, and the mean is unsound if they are the majority.", "By our own rule, a cell is partly crystallised if its cations' strongest Bragg peak is over half a perfect crystal's. Glassy ones have 0.15 to 0.4 of it, and some lie between.", "The hybrid's gaps of these glasses can miss those of real films by about 2 eV either way. Silica's is 9.9 eV against a measured 8.9 (Afanas'ev and Stesmans, 2000).", "The quick quench leaves defects in some films, such as molecules of water, or silicon with under four anions."], "this_stack": {"electron_barrier_ev": -1.191, "hole_barrier_ev": 2.878, "r2scan_gap_at_one_k_point_ev": 0.397}, "mean_of_all_stacks": {"electron_barrier_ev": -1.094, "hole_barrier_ev": 2.785, "percent_with_a_gap": 93.75}, "partly_crystallised": false, "strongest_bragg_peak_of_the_cations": 0.251, "closest_pair_across_without_hydrogen": {"atoms": "Se–O", "angstrom": 2.85}, "hydrogens_on_no_anion": 0, "quench_ps": 15.0, "structure_from_learned_potential": {"lattice_angstrom": [[11.46, 0.0, 0.0], [-5.73, 9.924, 0.0], [0.0, 0.0, 26.014]], "sites_fractional": [["Mo", 0.1718, 0.6696, 0.0586], ["Se", 0.8416, 0.3366, 0.998], ["Se", 0.8405, 0.3372, 0.1245], ["Mo", 0.34, 0.0058, 0.0585], ["Se", 0.0042, 0.6685, 0.9954], ["Se", 0.0077, 0.6714, 0.1234], ["Mo", 0.1713, 0.1693, 0.0596], ["Se", 0.8389, 0.8373, 0.9966], ["Se", 0.8412, 0.8372, 0.1238], ["Mo", 0.3401, 0.5051, 0.0599], ["Se", 0.0051, 0.1704, 0.9964], ["Se", 0.0072, 0.17, 0.1243], ["Mo", 0.5073, 0.8372, 0.0598], ["Se", 0.1725, 0.5021, 0.9957], ["Se", 0.1746, 0.5063, 0.1237], ["Mo", 0.5073, 0.3379, 0.0601], ["Se", 0.172, 0.0037, 0.9951], ["Se", 0.1732, 0.0038, 0.1229], ["Mo", 0.6727, 0.671, 0.0607], ["Se", 0.3394, 0.3375, 0.9969], ["Se", 0.3384, 0.3364, 0.1225], ["Mo", 0.8404, 0.0041, 0.0606], ["Se", 0.507, 0.6708, 0.9959], ["Se", 0.5051, 0.6707, 0.1243], ["Mo", 0.6737, 0.1705, 0.0607], ["Se", 0.3416, 0.8379, 0.9959], ["Se", 0.3372, 0.8381, 0.1203], ["Mo", 0.8405, 0.5037, 0.0607], ["Se", 0.5098, 0.1734, 0.9958], ["Se", 0.5051, 0.1703, 0.1236], ["Mo", 0.0065, 0.8369, 0.0595], ["Se", 0.6752, 0.5058, 0.9978], ["Se", 0.6727, 0.504, 0.1244], ["Mo", 0.0076, 0.3365, 0.0609], ["Se", 0.6745, 0.0049, 0.9967], ["Se", 0.6725, 0.003, 0.1243], ["O", 0.3854, 0.4068, 0.5584], ["O", 0.2669, 0.8652, 0.6019], ["Sn", 0.2586, 0.2366, 0.7413], ["Sn", 0.8892, 0.6778, 0.773], ["O", 0.7559, 0.4733, 0.5355], ["Sn", 0.7479, 0.501, 0.3602], ["O", 0.5717, 0.0637, 0.5978], ["O", 0.0484, 0.6209, 0.5409], ["O", 0.4878, 0.08, 0.397], ["O", 0.5682, 0.8819, 0.6736], ["Zr", 0.5268, 0.477, 0.6792], ["Sn", 0.1884, 0.7165, 0.819], ["Sn", 0.017, 0.9012, 0.6689], ["O", 0.879, 0.036, 0.5586], ["Sn", 0.8694, 0.2823, 0.343], ["Zr", 0.4209, 0.6181, 0.7829], ["O", 0.4022, 0.5432, 0.6402], ["O", 0.9351, 0.4789, 0.6274], ["O", 0.0591, 0.4326, 0.7186], ["O", 0.1291, 0.3036, 0.6314], ["O", 0.985, 0.9209, 0.3454], ["O", 0.3931, 0.7943, 0.3742], ["O", 0.8303, 0.5387, 0.718], ["O", 0.1832, 0.6785, 0.2947], ["O", 0.5763, 0.0074, 0.2881], ["Sn", 0.5321, 0.6799, 0.367], ["O", 0.5726, 0.6431, 0.727], ["Sn", 0.6197, 0.2055, 0.4479], ["O", 0.2919, 0.791, 0.4692], ["O", 0.2965, 0.3273, 0.4366], ["O", 0.6354, 0.3601, 0.4087], ["O", 0.6653, 0.7044, 0.6221], ["Sn", 0.7764, 0.2848, 0.8492], ["Sn", 0.2715, 0.1621, 0.4684], ["Sn", 0.9388, 0.1495, 0.6278], ["O", 0.0952, 0.2168, 0.7865], ["O", 0.6564, 0.2656, 0.6911], ["O", 0.2085, 0.0083, 0.4162], ["Sn", 0.0451, 0.1086, 0.3148], ["O", 0.8303, 0.6771, 0.4008], ["O", 0.4212, 0.4769, 0.8255], ["O", 0.8005, 0.8624, 0.2558], ["O", 0.5087, 0.0113, 0.4997], ["Sn", 0.5116, 0.1819, 0.7507], ["O", 0.8451, 0.598, 0.2963], ["O", 0.0899, 0.0569, 0.7193], ["O", 0.4003, 0.4547, 0.2377], ["O", 0.0043, 0.1782, 0.3846], ["O", 0.2483, 0.7975, 0.887], ["O", 0.53, 0.7553, 0.297], ["O", 0.3343, 0.1435, 0.78], ["O", 0.9469, 0.7547, 0.6101], ["O", 0.8584, 0.7854, 0.7147], ["O", 0.9075, 0.4672, 0.3757], ["Zr", 0.3169, 0.8276, 0.6938], ["Sn", 0.7796, 0.6534, 0.5683], ["O", 0.2175, 0.5544, 0.8159], ["Sn", 0.1908, 0.3698, 0.3887], ["O", 0.8597, 0.3198, 0.7768], ["Sn", 0.0541, 0.3732, 0.7958], ["Sn", 0.0169, 0.983, 0.5356], ["O", 0.0579, 0.8404, 0.2388], ["O", 0.1151, 0.7942, 0.6837], ["Sn", 0.0815, 0.685, 0.6145], ["Sn", 0.2281, 0.4987, 0.6765], ["O", 0.2118, 0.9937, 0.5163], ["Sn", 0.2569, 0.241, 0.5986], ["O", 0.1053, 0.0393, 0.61], ["O", 0.6257, 0.4643, 0.6174], ["O", 0.2255, 0.2594, 0.333], ["O", 0.1049, 0.749, 0.3959], ["O", 0.8726, 0.9646, 0.6557], ["Sn", 0.6273, 0.0785, 0.6746], ["O", 0.7218, 0.8895, 0.3682], ["Sn", 0.8342, 0.0354, 0.4208], ["Sn", 0.4865, 0.6285, 0.5727], ["O", 0.3544, 0.5134, 0.3485], ["Zr", 0.5703, 0.4382, 0.8244], ["O", 0.9992, 0.8634, 0.8047], ["O", 0.4732, 0.2344, 0.4887], ["O", 0.8363, 0.1869, 0.6828], ["Sn", 0.1723, 0.5913, 0.4931], ["O", 0.288, 0.8503, 0.7671], ["O", 0.5308, 0.6951, 0.4399], ["Zr", 0.4854, 0.8116, 0.4804], ["O", 0.6956, 0.9684, 0.4733], ["O", 0.5921, 0.5432, 0.341], ["O", 0.1787, 0.5322, 0.4188], ["O", 0.4632, 0.2588, 0.2927], ["O", 0.1578, 0.1833, 0.5265], ["O", 0.6052, 0.0648, 0.7572], ["O", 0.7388, 0.237, 0.5064], ["O", 0.5324, 0.376, 0.8992], ["O", 0.6103, 0.5901, 0.5276], ["Sn", 0.415, 0.3967, 0.3069], ["O", 0.6632, 0.0913, 0.8671], ["Sn", 0.5463, 0.3799, 0.5471], ["O", 0.7818, 0.4116, 0.9014], ["O", 0.8434, 0.224, 0.5858], ["Sn", 0.6648, 0.9784, 0.8105], ["Sn", 0.3034, 0.9016, 0.3995], ["O", 0.093, 0.0954, 0.2436], ["Sn", 0.8611, 0.3883, 0.7017], ["O", 0.2995, 0.4285, 0.7335], ["Sn", 0.7061, 0.9383, 0.2946], ["O", 0.7133, 0.2917, 0.3143], ["O", 0.0705, 0.3986, 0.3331], ["O", 0.7303, 0.6106, 0.8173], ["O", 0.9611, 0.3036, 0.8633], ["O", 0.0302, 0.4036, 0.5054], ["Sn", 0.7001, 0.8181, 0.6901], ["O", 0.2228, 0.6448, 0.6377], ["O", 0.7713, 0.9419, 0.7554], ["O", 0.9675, 0.9907, 0.4541], ["O", 0.3339, 0.669, 0.723], ["O", 0.9133, 0.7885, 0.511], ["Sn", 0.5203, 0.1386, 0.3206], ["O", 0.6171, 0.2853, 0.8135], ["Zr", 0.3814, 0.0162, 0.5583], ["Sn", 0.1015, 0.5879, 0.3584], ["O", 0.3464, 0.2812, 0.6689], ["Sn", 0.3801, 0.8147, 0.2953], ["O", 0.8735, 0.1271, 0.2986], ["O", 0.5666, 0.8303, 0.552], ["O", 0.4295, 0.0332, 0.6905], ["O", 0.3479, 0.6299, 0.5229], ["O", 0.3354, 0.9618, 0.32], ["O", 0.5194, 0.376, 0.7436], ["Zr", 0.6981, 0.0536, 0.5446], ["O", 0.3846, 0.817, 0.2196], ["Sn", 0.9046, 0.7862, 0.2859], ["O", 0.5214, 0.7916, 0.8191], ["Zr", 0.9861, 0.83, 0.4254], ["O", 0.8611, 0.031, 0.8442], ["O", 0.9975, 0.6066, 0.8079], ["O", 0.7671, 0.1691, 0.4038], ["Zr", 0.8892, 0.4, 0.5504], ["Sn", 0.9612, 0.0044, 0.7832], ["O", 0.4091, 0.1951, 0.584], ["H", 0.1086, 0.0196, 0.2392], ["H", 0.3648, 0.3768, 0.2156], ["H", 0.4686, 0.894, 0.2094], ["H", 0.1069, 0.7951, 0.2489], ["H", 0.6902, 0.3937, 0.9079], ["H", 0.9035, 0.1244, 0.8579], ["H", 0.3335, 0.8797, 0.8836], ["H", 0.468, 0.3933, 0.916]]}, "structure_after_r2scan": {"lattice_angstrom": [[11.46, 0.0, 0.0], [-5.73, 9.924, 0.0], [0.0, 0.0, 26.014]], "sites_fractional": [["Mo", 0.1834, 0.6368, 0.0653], ["Se", 0.8523, 0.3044, 0.0032], ["Se", 0.8527, 0.3044, 0.131], ["Mo", 0.352, 0.9726, 0.0656], ["Se", 0.0161, 0.6364, 0.0019], ["Se", 0.0194, 0.6376, 0.1302], ["Mo", 0.1827, 0.1358, 0.0665], ["Se", 0.8506, 0.804, 0.0035], ["Se", 0.8535, 0.8046, 0.1311], ["Mo", 0.3522, 0.4729, 0.0668], ["Se", 0.0165, 0.1367, 0.0028], ["Se", 0.0186, 0.1382, 0.1309], ["Mo", 0.5185, 0.8048, 0.0667], ["Se", 0.185, 0.4701, 0.0021], ["Se", 0.1854, 0.4727, 0.1304], ["Mo", 0.5202, 0.3049, 0.0674], ["Se", 0.1838, 0.9705, 0.002], ["Se", 0.1856, 0.9711, 0.1299], ["Mo", 0.6844, 0.6381, 0.068], ["Se", 0.3515, 0.3041, 0.004], ["Se", 0.3505, 0.303, 0.1295], ["Mo", 0.8517, 0.9712, 0.0675], ["Se", 0.5194, 0.6384, 0.0029], ["Se", 0.5174, 0.6394, 0.1312], ["Mo", 0.6856, 0.1377, 0.0672], ["Se", 0.3527, 0.8051, 0.002], ["Se", 0.3484, 0.8037, 0.128], ["Mo", 0.8521, 0.4711, 0.0672], ["Se", 0.5212, 0.1403, 0.0025], ["Se", 0.518, 0.1366, 0.1307], ["Mo", 0.0188, 0.8038, 0.0666], ["Se", 0.6864, 0.4733, 0.0047], ["Se", 0.6856, 0.4713, 0.1317], ["Mo", 0.0192, 0.3044, 0.0669], ["Se", 0.6859, 0.9716, 0.0031], ["Se", 0.6843, 0.9704, 0.1313], ["O", 0.3738, 0.4113, 0.5548], ["O", 0.2538, 0.8729, 0.5978], ["Sn", 0.2524, 0.2458, 0.7392], ["Sn", 0.8804, 0.6841, 0.77], ["O", 0.7469, 0.4818, 0.5355], ["Sn", 0.7586, 0.5034, 0.359], ["O", 0.5592, 0.0687, 0.594], ["O", 0.0385, 0.6274, 0.538], ["O", 0.4731, 0.1124, 0.3951], ["O", 0.5623, 0.8912, 0.6698], ["Zr", 0.5102, 0.4823, 0.6774], ["Sn", 0.181, 0.7236, 0.819], ["Sn", 0.0083, 0.9084, 0.6663], ["O", 0.8682, 0.0388, 0.5561], ["Sn", 0.8708, 0.285, 0.3437], ["Zr", 0.4111, 0.6244, 0.7787], ["O", 0.3926, 0.5534, 0.6344], ["O", 0.9273, 0.4842, 0.6241], ["O", 0.0515, 0.4361, 0.7153], ["O", 0.1194, 0.3099, 0.6281], ["O", 0.9964, 0.929, 0.3472], ["O", 0.4155, 0.8397, 0.3881], ["O", 0.8316, 0.5488, 0.7145], ["O", 0.2129, 0.6883, 0.3012], ["O", 0.5956, 0.0223, 0.3011], ["Sn", 0.5979, 0.6804, 0.37], ["O", 0.5639, 0.6522, 0.7225], ["Sn", 0.6093, 0.2184, 0.4471], ["O", 0.2802, 0.807, 0.4721], ["O", 0.2774, 0.3335, 0.4328], ["O", 0.6416, 0.3865, 0.4133], ["O", 0.6598, 0.7222, 0.6152], ["Sn", 0.7685, 0.2922, 0.8478], ["Sn", 0.2592, 0.175, 0.4668], ["Sn", 0.9288, 0.1569, 0.6244], ["O", 0.088, 0.227, 0.7823], ["O", 0.6478, 0.2736, 0.6881], ["O", 0.1998, 0.0243, 0.4141], ["Sn", 0.0454, 0.1155, 0.3203], ["O", 0.791, 0.687, 0.3975], ["O", 0.4044, 0.4734, 0.8172], ["O", 0.7954, 0.8328, 0.2629], ["O", 0.5026, 0.0252, 0.4933], ["Sn", 0.5048, 0.1913, 0.7483], ["O", 0.918, 0.6358, 0.3134], ["O", 0.0843, 0.0638, 0.7169], ["O", 0.4053, 0.4735, 0.2359], ["O", 0.0002, 0.2004, 0.3842], ["O", 0.2403, 0.7936, 0.8879], ["O", 0.5458, 0.761, 0.3099], ["O", 0.3263, 0.1512, 0.7777], ["O", 0.9375, 0.7635, 0.6062], ["O", 0.8481, 0.7893, 0.7105], ["O", 0.9047, 0.4634, 0.385], ["Zr", 0.3051, 0.8346, 0.6923], ["Sn", 0.7677, 0.6627, 0.5655], ["O", 0.2096, 0.5617, 0.8112], ["Sn", 0.2031, 0.4037, 0.3818], ["O", 0.8501, 0.328, 0.774], ["Sn", 0.0443, 0.3813, 0.793], ["Sn", 0.0093, 0.9895, 0.5338], ["O", 0.0891, 0.8131, 0.2353], ["O", 0.1052, 0.8014, 0.6808], ["Sn", 0.0709, 0.6921, 0.6112], ["Sn", 0.2191, 0.5068, 0.672], ["O", 0.1994, 0.0021, 0.5135], ["Sn", 0.248, 0.2468, 0.5961], ["O", 0.0973, 0.0448, 0.6074], ["O", 0.6108, 0.473, 0.616], ["O", 0.2198, 0.281, 0.3245], ["O", 0.0935, 0.7618, 0.398], ["O", 0.8677, 0.9753, 0.6538], ["Sn", 0.6154, 0.0856, 0.6711], ["O", 0.7515, 0.9077, 0.3683], ["Sn", 0.8338, 0.0522, 0.4218], ["Sn", 0.4757, 0.6394, 0.5666], ["O", 0.3925, 0.5218, 0.3528], ["Zr", 0.5593, 0.4444, 0.8241], ["O", 0.9871, 0.8701, 0.8016], ["O", 0.4611, 0.2484, 0.4858], ["O", 0.8254, 0.1938, 0.6789], ["Sn", 0.1637, 0.6037, 0.4881], ["O", 0.2767, 0.8551, 0.7654], ["O", 0.5391, 0.7053, 0.4358], ["Zr", 0.4759, 0.8174, 0.4687], ["O", 0.6891, 0.9737, 0.471], ["O", 0.6178, 0.5398, 0.3259], ["O", 0.1823, 0.5586, 0.4119], ["O", 0.4456, 0.2492, 0.288], ["O", 0.1457, 0.1918, 0.5251], ["O", 0.5957, 0.0718, 0.7539], ["O", 0.7304, 0.246, 0.5041], ["O", 0.5427, 0.4141, 0.8998], ["O", 0.5991, 0.5952, 0.524], ["Sn", 0.4217, 0.4043, 0.3018], ["O", 0.6561, 0.0974, 0.8633], ["Sn", 0.5356, 0.3872, 0.5456], ["O", 0.7802, 0.4146, 0.9022], ["O", 0.8351, 0.2293, 0.5812], ["Sn", 0.6574, 0.9858, 0.8067], ["Sn", 0.2968, 0.9213, 0.4016], ["O", 0.068, 0.0372, 0.2534], ["Sn", 0.8532, 0.3935, 0.6985], ["O", 0.2989, 0.4384, 0.7262], ["Sn", 0.7154, 0.9372, 0.2934], ["O", 0.717, 0.3109, 0.3163], ["O", 0.0651, 0.4162, 0.3279], ["O", 0.7186, 0.6144, 0.8127], ["O", 0.954, 0.3108, 0.86], ["O", 0.0219, 0.4153, 0.4996], ["Sn", 0.6928, 0.8264, 0.6858], ["O", 0.2125, 0.6532, 0.6343], ["O", 0.7647, 0.9507, 0.7515], ["O", 0.9683, 0.0053, 0.4522], ["O", 0.326, 0.6764, 0.7187], ["O", 0.8992, 0.7963, 0.5071], ["Sn", 0.5211, 0.147, 0.3195], ["O", 0.6073, 0.2926, 0.8119], ["Zr", 0.3696, 0.0189, 0.5531], ["Sn", 0.0781, 0.602, 0.3536], ["O", 0.3353, 0.2835, 0.6661], ["Sn", 0.4053, 0.8268, 0.3073], ["O", 0.8804, 0.1295, 0.2956], ["O", 0.5485, 0.8376, 0.5457], ["O", 0.4186, 0.0402, 0.6881], ["O", 0.3417, 0.6331, 0.5124], ["O", 0.3395, 0.9653, 0.3201], ["O", 0.5111, 0.3821, 0.7405], ["Zr", 0.685, 0.0568, 0.5411], ["O", 0.4386, 0.8342, 0.2317], ["Sn", 0.9539, 0.8158, 0.2801], ["O", 0.5129, 0.7992, 0.8143], ["Zr", 0.9675, 0.8356, 0.4223], ["O", 0.854, 0.0371, 0.8407], ["O", 0.9907, 0.6171, 0.8063], ["O", 0.7549, 0.1728, 0.4018], ["Zr", 0.8816, 0.4078, 0.5469], ["Sn", 0.9538, 0.0136, 0.7798], ["O", 0.399, 0.1986, 0.5806], ["H", 0.1601, 0.0579, 0.246], ["H", 0.3817, 0.4056, 0.2094], ["H", 0.4531, 0.9202, 0.2197], ["H", 0.121, 0.7555, 0.2498], ["H", 0.6933, 0.4113, 0.9066], ["H", 0.8963, 0.1284, 0.8561], ["H", 0.3346, 0.862, 0.8882], ["H", 0.4716, 0.3497, 0.9218]]}, "definitions": "The barrier for holes is the channel's valence edge less the insulator's, and that for electrons is the insulator's conduction edge less the channel's. By our own rule, the glass's valence edge passes over one filled level for every 20 anions, which in oxides usually puts it 0.2 to 0.7 eV under the highest, and with nitrogen can put it further. Its conduction edge passes over up to as many empty levels that are spread over fewer than ten atoms.", "run_times": ["r²SCAN and HSE06 on the channel in our DFT code, 2 runs (3 to 12 atoms): 10 to 58 s each on 16 vCPUs (AMD EPYC).", "melt, quench and vibrations of the glass with PET-MAD, 6 runs (105 atoms): 1,659 to 2,196 s each on 4 vCPUs (AMD EPYC).", "r²SCAN relaxation of the glass in our DFT code, 6 runs (105 atoms): 96 to 334 s each on 16 vCPUs (AMD EPYC, Intel Xeon).", "levels of the glass in our DFT code, once with HSE06 and twice with dielectric-dependent PBE0, 6 runs (105 atoms): 301 to 720 s each on 16 vCPUs (AMD EPYC, Intel Xeon).", "melt and quench of the film with PET-MAD, 16 runs (147 atoms): 1,055 to 3,185 s each on 4 vCPUs (AMD EPYC, Intel Xeon).", "relaxation of the sheet on the film with PET-MAD and D3, 16 runs (183 atoms): 414 to 853 s each on 4 vCPUs (AMD EPYC).", "r²SCAN+rVV10 relaxation of the stack in our DFT code, 16 runs (183 atoms): 95 to 271 s each on 16 vCPUs (AMD EPYC, Intel Xeon)."]}